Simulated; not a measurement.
{"formula": "(NH4)2PaF7", "space_group": "P2_1/c", "property": "relaxed structure and formation energy", "method": {"name": "r²SCAN+rVV10", "program": "dft", "known_error": "On molecular and organic crystals with hydrogen in our tests, none with a Hubbard U, it put 14 formation energies 0.1 eV per atom below their measured enthalpies, and made volumes 5% too small, on average. Its competing phases and elements may have used any of our builds. Put on one zero, their energies agreed within 0.13 meV per atom in nine of ten, but about one magnetic run in fifty ended in another state."}, "notes": ["The values with spin–orbit coupling rest on a further run, with no atom moved. All the others leave it out. With Pa to Cm we haven't tested the coupling's effect on the formation energy against measurement, and it can differ much between functionals and between programs.", "The hull is built from a list of measured and predicted phases of these elements, in the same method. Most of those were relaxed by a learned potential and then loosely by DFT, which in a few left the potential's cell as it was.", "In our tests the cohesive energies of Th to Cm missed by up to 1 eV per atom.", "The formation energy leaves out zero-point energy, which matters with so much hydrogen, and in our tests those of compounds rich in N–H bonds lay 0.06 to 0.19 eV per atom below their measured enthalpies.", "A label such as N1 counts that element's sites, in the structure's order.", "Our list of phases has no other structure of this formula, so none was compared.", "Few compounds of Pa have been made, so a missing competing phase is likelier than usual.", "Protactinium has no stable isotope, so this crystal is radioactive.", "Where empty 5f levels set the gap, that in r²SCAN+rVV10 can be far narrower than a hybrid functional's, and we haven't tested it against measurement.", "With spin–orbit coupling a gap in r²SCAN+rVV10 is usually too narrow, so it needn't be nearer the real one than the gap without."], "caution": "Some of these results are doubtful; see the notes after them.", "values": {"formation_energy_eV_per_atom": -2.054, "energy_above_hull_meV_per_atom": 0, "cohesive_energy_eV_per_atom": 4.35, "band_gap_eV": 4.64, "gap_is_direct": false, "least_direct_gap_eV": 4.68, "density_g_per_cm3": 4.11, "volume_Å3_per_atom": 8.98, "magnetic_order": "none", "formation_energy_with_spin_orbit_eV_per_atom": -2.061, "band_gap_with_spin_orbit_eV": 4.3, "least_direct_gap_with_spin_orbit_eV": 4.3, "dimensions_of_bonding": 1, "is_polar": false, "nearest_neighbours_Å": {"N–H": 1.02, "H–F": 1.76, "Pa–F": 2.15}, "neighbours": {"N1 and N2": "4 H at 1.02 to 1.03 Å", "H1, H3, H4, H5, H6 and H7": "1 N at 1.02 to 1.03 Å, facing 1 F at 1.76 to 1.97 Å (N–H···F 156 to 173°)", "H2 and H8": "1 N at 1.02 Å, facing 1 F at 2.03 to 2.05 Å (N–H···F 135 to 142°)", "Pa": "9 F at 2.15 to 2.54 Å", "F1": "1 H at 2.03 Å (bonded to another atom) and 2 Pa at 2.34 and 2.36 Å (Pa–F–Pa 117°)", "F2, F3, F5 and F6": "1 H at 1.76 to 1.97 Å (bonded to another atom) and 1 Pa at 2.15 to 2.19 Å", "F4": "2 H at 1.79 Å (bonded to other atoms) and 1 Pa at 2.23 Å", "F7": "1 H at 2.20 Å (bonded to another atom) and 2 Pa at 2.24 and 2.54 Å (Pa–F–Pa 118°)"}, "lowest_mixture_of_other_formulas": [{"formula": "NH4F", "space_group": "P-43m", "share_of_atoms": 0.389, "formation_energy_eV_per_atom": -0.962, "structure_is_from": "our own calculations"}, {"formula": "Pa2F9", "space_group": "I-43m", "share_of_atoms": 0.306, "formation_energy_eV_per_atom": -4.149, "structure_is_by_analogy": true}, {"formula": "NH4HF2", "space_group": "Pmna", "share_of_atoms": 0.296, "formation_energy_eV_per_atom": -1.183, "structure_is_from": "the Materials Project"}, {"formula": "N2", "space_group": "P4_2/mnm", "share_of_atoms": 0.009, "formation_energy_eV_per_atom": -0.047, "structure_is_from": "the Materials Project"}], "energy_above_that_mixture_meV_per_atom": -61}, "measured": ["Measured at 100 K: a = 8.100 Å, b = 6.897 Å, c = 11.883 Å and β = 90.61° (Inorganic Chemistry, 2014; COD 4337360). The relaxed volume is 2.6% smaller. In the measured cell, the relaxed fractional coordinates put every atom but H within 0.07 Å of its measured place, and every H within 0.36 Å. A measured place of H is often rough, above all where it was found with X-rays, which hardly see H and put it too near the atom that it is bonded to.", "Measured: volume 9.22 Å³/atom (100 K, diffraction)."], "structure": {"cell": {"a": 8.069, "b": 6.838, "c": 11.717, "beta": 90.36}, "sites": [["N", "4e", 0.0567, 0.0356, 0.3283], ["N", "4e", 0.4355, 0.5162, 0.1698], ["H", "4e", 0.0287, 0.5578, 0.1085], ["H", "4e", -0.0012, 0.0504, 0.2508], ["H", "4e", 0.1082, 0.6015, 0.8342], ["H", "4e", 0.1489, 0.1384, 0.336], ["H", "4e", 0.3491, 0.5937, 0.2157], ["H", "4e", 0.3756, 0.0918, 0.6252], ["H", "4e", 0.5203, 0.0422, 0.7262], ["H", "4e", 0.4951, 0.6105, 0.1164], ["Pa", "4e", 0.2473, 0.5246, 0.4951], ["F", "4e", 0.0001, 0.5781, 0.5943], ["F", "4e", 0.1856, 0.2461, 0.0783], ["F", "4e", 0.2016, 0.6652, 0.019], ["F", "4e", 0.2065, 0.6638, 0.3246], ["F", "4e", 0.3156, 0.1923, 0.8657], ["F", "4e", 0.3284, 0.5786, 0.6673], ["F", "4e", 0.4911, 0.6647, 0.4551]], "relaxed_in": "r²SCAN+rVV10", "before_relaxation": {"source": "a measured one from the Crystallography Open Database", "space_group": "P2_1/c", "cell": {"a": 8.1, "b": 6.897, "c": 11.883, "beta": 90.61}, "sites": [["N", "4e", 0.053, 0.0303, 0.3288], ["N", "4e", 0.4415, 0.5131, 0.1684], ["H", "4e", 0.019, 0.527, 0.12], ["H", "4e", 0.026, 0.063, 0.262], ["H", "4e", 0.112, 0.572, 0.835], ["H", "4e", 0.129, 0.115, 0.333], ["H", "4e", 0.361, 0.549, 0.209], ["H", "4e", 0.4, 0.065, 0.621], ["H", "4e", 0.484, 0.067, 0.716], ["H", "4e", 0.496, 0.599, 0.133], ["Pa", "4e", 0.2477, 0.5215, 0.4947], ["F", "4e", 0.0005, 0.5746, 0.5926], ["F", "4e", 0.185, 0.245, 0.0754], ["F", "4e", 0.2029, 0.6711, 0.018], ["F", "4e", 0.2124, 0.6587, 0.3275], ["F", "4e", 0.3133, 0.1936, 0.8668], ["F", "4e", 0.3273, 0.5782, 0.6639], ["F", "4e", 0.4925, 0.6612, 0.4566]]}}, "notes_on_the_results": {"notes": ["DFT reaches this structure both by itself and after a learned potential has taken the relaxation's first steps. No distortion of lower symmetry was looked for, except any that an order of spins or orbitals brings, so the crystal may be unstable against one.", "Through its 9 F, Pa shares edges with 2 Pa. That count leaves out N.", "The strongest bonds, judged by their lengths, form chains and separate NH₄ groups, and the shortest contact between those is H–F at 1.76 Å. Between atoms other than H it is F–F at 2.74 Å.", "The formation energy is relative to N₂ molecules, H₂ molecules, tetragonal Pa and F₂ molecules.", "The NH₄F in the mixture lies 11 meV per atom below a measured form, which is in space group P6_3mc (COD 2107259).", "The relaxed crystal is itself among the listed phases, one from the Materials Project, and the Materials Project or the COD lists a sample in its space group.", "No moments survive from a start with parallel spins.", "The band gap is indirect, from the zone-boundary point k = (0.5, 0, 0) to Γ. The least direct gap lies at a point near k = (0.33, 0, −0.11). Here k is in the reciprocal axes of the conventional cell.", "Its band edges weren't searched for again with spin–orbit coupling, so its gap with that may be too wide."]}, "run_times": {"relaxation_and_ground_state": ["The learned potential PET-MAD, first guess at the structure, which DFT may not use (72 atoms): 34 s on 4 vCPUs (AMD EPYC).", "r²SCAN+rVV10 single point, 3 runs (72 atoms): from 10 s (12 k-points) to 19 s (18 k-points, spin-polarised) on 16 vCPUs (AMD EPYC), summing to 47 s.", "r²SCAN+rVV10 relaxation, 4 runs (72 atoms): from 22 s (12 k-points, 6 steps) to 28 s (18 k-points, 8 steps) on 16 vCPUs (AMD EPYC), summing to 1.7 min.", "r²SCAN+rVV10 single point with band energies, 3 runs (72 atoms, 18 k-points): from 14 s (bands at 10 k-points) to 40 s (bands at 67 k-points) on 16 vCPUs (AMD EPYC), summing to 77 s.", "r²SCAN+rVV10+SOC single point with band energies (72 atoms, 12 k-points, bands at 15 k-points): 31 s on 16 vCPUs (AMD EPYC).", "Together these used 71 vCPU-minutes."]}}